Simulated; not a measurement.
{"step": "cyclo[C(CH2CH3)(SiH)CHCHCHCH]* → (EtCp)* + SiH*", "abbreviations": {"EtCp": "ethylcyclopentadienyl, C7H9"}, "face": "NiSi(111)", "about": "Part of a network of reactions for the thermal atomic layer deposition of NiSi on itself. The slab was cut from the crystal at rev-vdW-DF2's lattice (a = 5.156, b = 3.364, c = 5.600 Å), and is 8.2 Å thick, with its lowest 57% of atoms held and Ni and Si outermost. In rev-vdW-DF2 it had the lowest surface energy, by only 1 to 3%, of 39 endings of 9 low-index faces that aren't polar, each in its smallest cell, at chemical potentials midway between those of the film's equilibria with its two neighbouring solids. In rev-vdW-DF2's tests of this slab with Cl, CO and an adatom, a finer k-mesh than the energies' moved an energy of adsorption by up to 0.01 eV (0.8%), a wider cell (where the site was the same) by 0.009 eV (0.7%), and more held layers by 0.03 eV (2.3%), where the percentages are of those energies' mean size.", "method": "Plane-wave PAW DFT in our DFT code. rev-vdW-DF2 made the structures and vibrations, from starts that learned potentials proposed, and r²SCAN+rVV10, optB88-vdW and RPBE are single points on those structures. optB88-vdW is close kin to rev-vdW-DF2, so their agreement shows little, and RPBE has no dispersion, so it binds large fragments too weakly. A star marks what is adsorbed. Each fragment is alone in its cell on a clean face, where a film that grows is crowded and rough. Energies are electronic, with no zero-point energy unless they say so. The slab is Ni42Si48, with its lowest 51 atoms held, in a cell of 1.16 nm² by 27.5 Å, with a dipole correction. Its k-mesh is 2×2 shifted for structures and 3×3 shifted for energies, which are extrapolated from a Gaussian smearing of 0.2 eV. Each energy had a search for lower electronic states. rev-vdW-DF2's also tested for a magnet, and the other methods have spin only where it found one. Wavenumbers are with the slab held still, so by the reduced mass the stretch of a bond to one of its atoms is too low, by up to about half where that atom is much the lighter. Reactants and products are each at their lowest found, and apart, from runs that aren't among those timed here. Atoms count as bonded within 1.22 times the sum of their covalent radii plus 0.1 Å, and hollows of different stacking aren't told apart.", "search": "The learned potential PET-MAD began 18 scans and 40 guesses with the bonds half made, and refined the lowest, which it also tried at 24 other places. Another learned potential climbed from 32 copies of the lowest tops. DFT tried 2 of the lowest paths, and a lower one may exist. Moves between sites and conformers are taken to be faster than the step. One calculator jumped between all these structures, which is the likely cause of any warning on its trajectory's energy.", "known_errors": ["Against 15 barriers of small molecules on Ru, Rh, Ir and NiAl, derived from measurements (three are those of functionals that match molecular beams, one of them RPBE), the mean absolute error was 0.41 eV (46% of the mean size) in rev-vdW-DF2, 0.50 (55%) in r²SCAN+rVV10, 0.35 (39%) in optB88-vdW and 0.16 (18%) in RPBE. On average rev-vdW-DF2 put the 7 from the gas 0.56 eV (77%) too low, the 5 splittings on the surface 0.29 eV (31%) too low and the 3 recombinations 0.28 eV (22%) too high. In rev-vdW-DF2, 29 differences between them of over 0.2 eV (0.87 on average) were 58% off, and 86% had the right sign. So rev-vdW-DF2 missed our pass mark (0.2 eV and 25%, with differences under 50% off and 85% right in sign). RPBE met it. Trends between faces are barely tested. No measured case had a halogen, a precursor or a large ligand, or was on Mo or a silicide.", "A random 162 steps were searched again on PET-MAD alone, about three times as hard and from another seed. In rev-vdW-DF2 its top was over 0.1 eV lower (about 14% of a typical barrier) in 24, and that much higher in 11. Only 10 of the lower ones were converged saddles that lead to the products, and those were at most 0.5 eV lower.", "As a test of the program alone, VASP made r²SCAN+rVV10 single points on the same structures for 1099 steps of smaller fragments without spin. Its barriers differed from our DFT code's by a mean 0.004 eV (0.6% of their mean size), and by at most 0.03."], "outcome": "The top is a saddle that was converged on DFT's forces, with a negative curvature along its mode. DFT relaxations from its two sides gave the structures before and after it. Those could stop at 0.05 eV/Å, so either may be a shelf and no true minimum.", "top_above_the_reactants_eV": {"rev-vdW-DF2": 0.56, "r²SCAN+rVV10": 0.59, "optB88-vdW": 0.57, "RPBE": 0.6, "range": "0.04 eV, 7% of their mean size (0.03 eV without RPBE)"}, "reaction_energy_eV": {"rev-vdW-DF2": -0.99, "r²SCAN+rVV10": -1.23, "optB88-vdW": -0.9, "RPBE": -0.8, "range": "0.43 eV, 44% of their mean size (0.33 eV without RPBE)", "signs": "agree"}, "rates": {"about": "By transition-state theory, at kT/h over the highest in free energy of the top and the two sides, with no tunnelling, diffusion or count of equivalent paths. Where two fragments meet, a constant is per site, and is to be multiplied by both coverages. The adsorbate's atoms vibrate harmonically on a rigid slab, with imaginary modes and those under 50 cm⁻¹ raised to that, which understates the entropy of what is loosely bound.", "°C": [200, 300, 400], "forward": {"rev-vdW-DF2_zero_point_change_to_the_top_eV": -0.05, "rev-vdW-DF2_prefactor_over_the_top_at_300_°C_per_s": "1.3e+13", "log10_rate_constant_per_s": {"rev-vdW-DF2": [7.6, 8.6, 9.3], "r²SCAN+rVV10": [7.3, 8.4, 9.1], "optB88-vdW": [7.4, 8.5, 9.2], "RPBE": [7.1, 8.2, 9.0], "range": [0.5, 0.4, 0.3], "range_without_RPBE": [0.3, 0.2, 0.2]}}, "backward": {"rev-vdW-DF2_zero_point_change_to_the_top_eV": -0.03, "rev-vdW-DF2_prefactor_over_the_top_at_300_°C_per_s": "2.1e+13", "log10_rate_constant_per_s": {"rev-vdW-DF2": [-3.0, -0.1, 1.9], "r²SCAN+rVV10": [-5.8, -2.4, 0.0], "optB88-vdW": [-2.2, 0.5, 2.5], "RPBE": [-1.4, 1.2, 3.0], "range": [4.4, 3.6, 3.0], "range_without_RPBE": [3.6, 2.9, 2.5]}}}, "in_rev-vdW-DF2": {"apart": {"cyclo[C(CH2CH3)(SiH)CHCHCHCH]*": "Si to 1 Ni and 2 Si; C to 1 Si (×2)", "(EtCp)*": "C to 1 Si (×3)", "SiH*": "Si to 2 Ni and 3 Si"}, "along_the_path": {"before": {"eV_against_the_top_on_the_structures_mesh": -0.56, "parting_C8–Si9_Å": 1.97, "bonded": "Si to 1 Ni and 2 Si; C to 1 Si (×2)"}, "top": {"eV_against_the_top_on_the_structures_mesh": 0.0, "parting_C8–Si9_Å": 2.72, "bonded": "Si to 1 Ni and 3 Si; C to 1 Si (×2)"}, "after": {"eV_against_the_top_on_the_structures_mesh": -0.25, "parting_C8–Si9_Å": 3.53, "bonded": "Si to 1 Ni and 3 Si; C to 1 Si"}}, "at_the_top": {"bonds_to_the_slab_Å": {"Si9–Si(s)": [2.34, 2.35, 2.62], "Si9–Ni(s)": [2.37], "C11–Si(s)": [2.07], "C13–Si(s)": [1.93]}, "own_bonds_Å": {"C1–C5": 1.53, "C5–C8": 1.5, "Si9–H10": 1.5, "C8–C11": 1.47, "C11–C13": 1.53, "C13–C15": 1.49, "C8–C17": 1.42, "C15–C17": 1.38}, "bader_charge_e": -0.8, "bader_charges_e": {"C1": 0.03, "C5": 0.05, "C8": -0.09, "Si9": 0.72, "C11": -0.43, "C13": -0.58, "C15": -0.06, "C17": -0.03}, "work_function_eV": {"clean": 4.92, "with_it": 4.05}, "d_band_centre_of_the_bonded_atoms_when_clean_eV": -1.9, "largest_move_of_a_slab_atom_Å": 0.65, "wavenumbers_cm-1": "109i 40 95 113 121 165 180 219 235 243 300 305 332 444 522 558 566 606 633 719 753 786 861 887 903 959 967 984 1003 1034 1051 1073 1132 1165 1239 1244 1252 1330 1367 1384 1421 1434 1448 1455 2077 2872 2886 2901 2950 3003 3013 3023 3100 3117", "structure_Å": "C1 0.00 0.00 4.40; H2 -0.15 -0.96 3.89; H3 -0.94 0.26 4.90; H4 0.77 -0.14 5.18; C5 0.39 1.10 3.42; H6 0.47 2.07 3.97; H7 -0.41 1.28 2.68; C8 1.70 0.94 2.71; Si9 0.90 -0.91 0.88; H10 0.70 -1.81 2.07; C11 2.20 1.96 1.78; H12 1.81 2.97 1.93; C13 3.73 1.85 1.81; H14 4.19 2.71 2.34; C15 3.97 0.56 2.52; H16 4.95 0.11 2.67; C17 2.78 0.08 3.06; H18 2.69 -0.82 3.66; Si(s) -0.20 -2.21 -0.72; Ni(s) -0.77 0.23 -0.35; Si(s) 1.42 1.48 -0.07; Si(s) 2.97 -1.09 -0.23; Si(s) 4.46 1.84 0.02"}}, "doubts": ["Some of these results are doubtful; see the notes after them."], "notes_on_the_results": {"doubts": ["cyclo[C(CH2CH3)(SiH)CHCHCHCH]* moves an atom of the slab by 1.12 Å, so it doesn't simply lie on the face as that was cut."]}, "run_times": ["a search for a fragment's poses with the learned potential PET-MAD (108 atoms): 1,260 s on 16 vCPUs (AMD EPYC).", "a search for a step's saddles with the learned potential PET-MAD (108 atoms): 1,399 s on 16 vCPUs (AMD EPYC).", "rev-vdW-DF2 search for a saddle and its ends in our DFT code, with the learned potential PET-MAD choosing the steps, 2 runs (108 atoms): 698 to 727 s each on 16 vCPUs (AMD EPYC).", "rev-vdW-DF2 relaxation of a slab in our DFT code (90 atoms): 40 s on 16 vCPUs (AMD EPYC).", "rev-vdW-DF2 single point on a slab in our DFT code, with a search for lower electronic states, 3 runs (90 to 108 atoms): 25 to 551 s each on 16 vCPUs (AMD EPYC).", "r²SCAN+rVV10 single point on a slab in our DFT code, with a search for lower electronic states, 2 runs (90 to 108 atoms): 171 to 237 s each on 16 vCPUs (AMD EPYC).", "optB88-vdW single point on a slab in our DFT code, with a search for lower electronic states, 2 runs (90 to 108 atoms): 38 to 127 s each on 16 vCPUs (AMD EPYC).", "RPBE single point on a slab in our DFT code, with a search for lower electronic states, 2 runs (90 to 108 atoms): 40 to 69 s each on 16 vCPUs (AMD EPYC).", "searches for saddles and their ends with a learned potential, and not DFT (108 atoms): 18 s on one shared H100.", "rev-vdW-DF2 force constants of an adsorbate by finite differences in our DFT code, 3 runs (108 atoms): 818 to 1,153 s each on 16 vCPUs (AMD EPYC)."]}